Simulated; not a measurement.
{"material": "amorphous SiO₂/largely crystalline HfO₂ with an oxide layer of 50% Al and 50% La", "family": "dipole layers between amorphous silica and largely crystalline hafnia", "design": {"dopant": "Al", "codopant": "La", "share": 50}, "added_cations_1e14_per_cm2": {"Al": 3.63, "La": 3.63}, "method": "Learned potentials made this structure. NEP89 quenched the two films, and PET-MAD relaxed them, and then, with every mass set to 25 u, melted the middle of the stack at 5000 K, held it at 3200 K for 4.5 ps, cooled it to 1400 K in 9 ps and then to 100 K, and relaxed it. r²SCAN at 500 eV (PAW, Γ point, dipole correction) then relaxed it for up to 12 steps, towards 0.12 eV/Å. Atoms tagged 0 stayed where the potentials put them, and those tagged 2 moved as one body. The undoped stacks' and crystalline oxides' values were calculated beforehand in the DFT code, with the same PAW files. A threshold shift is the vacuum step of a blank, which is the same stack with a layer of HfO₂, less this stack's.", "check_against_measurements": "This method missed its check: for six elements, differences between mean shifts were 0.32 V off, where 0.25 was allowed and predicting no change gives 0.44. That supports a large change's direction, and not its size. The other quantities are unchecked. Measured with Al alone, in other stacks: +40 mV for each 10¹⁴/cm² (Suarez-Segovia et al., IEEE Electron Device Letters), and +0.12 V for 0.56 nm of its oxide (Zheng et al., IEEE Transactions on Electron Devices, 2022).", "limits": "There is no silicon channel, gate metal or fixed charge, and the layer was put at the interface by hand. The potentials have no explicit long-range electrostatics. PET-MAD's energies favour large dipoles more than r²SCAN's do, so it probably exaggerates differences between layers. The slab's free faces can set its gap. The melt's height is fixed by an assumed volume for each oxide, which the added thickness mostly repeats.", "note": "This is one small glass. Its step scatters from glass to glass by 0.6 to 1.2 V, depending on the layer, so only the mean of many is a prediction. A state's shares are as the DFT code divides it among the atoms, and another division would give other shares.", "zero_of_the_shifts": "The blank only adds HfO₂ to HfO₂, which should shift nothing, yet its vacuum step lies 0.26 ± 0.05 V from that of the stack with no layer, for an unknown cause. So the zero of these shifts is unsure by about that much, and those from the blank were mostly more negative than the measured ones.", "threshold_shift_of_all_cells_V": {"mean": -0.405, "standard_error": 0.08, "cells": 128, "mean_from_the_stack_with_no_layer": -0.14}, "r2SCAN": {"vacuum_step_hafnia_less_silica_eV": -2.189, "slab_gap_eV": 4.094, "highest_filled_state_shares": {"O": 0.96, "Si": 0.02, "Hf": 0.0, "Al": 0.0, "La": 0.02}, "lowest_empty_state_shares": {"O": 0.4, "Si": 0.0, "Hf": 0.6, "Al": 0.0, "La": 0.0}, "threshold_shift_V": 0.63, "largest_force_left_eV_per_angstrom": 0.369, "dopants": {"Al": {"effective_coordination_number": 3.95, "oxygen_bond_angstrom": 1.774, "share_of_its_oxygens_on_Si": 0.36, "share_of_its_oxygens_on_Hf": 0.57}, "La": {"effective_coordination_number": 4.93, "oxygen_bond_angstrom": 2.415, "share_of_its_oxygens_on_Si": 0.22, "share_of_its_oxygens_on_Hf": 0.72}}, "Si_O_Si_bridges": 42, "oxygens_on_one_Si": 12, "O_O_bonds": 0}, "structure_from_the_learned_potentials": {"cell_angstrom": [10.5, 10.5, 29.0], "elements": "O O Si O O O O Si Si O O Si O O O Si O O Si Si Si O O Si O O O Si O O Si Si O O O O O Si Si O O O Si Si O O Si O O Si O O O O O O O O O Si O Si Si O O O O Si Si O O Si O Hf O Hf O Hf Hf O O Hf Hf O O O O Hf O O O O O O O Hf O Hf O Hf O Hf O O Hf O O Hf O O O Hf O Hf O O O O O Hf O O O Hf O O O O Hf Hf O Hf Hf Hf O O O Hf O O O O O Hf O O O Al Al O O O O La Al La O La La Al O O O O", "tags": "01110100010100111001001000001100110001001010111011101010000110101111011111221112112122221122211211111212211122222222111112111212122112122221122211111111111111111111", "positions_angstrom": [[2.293, 9.936, 7.214], [7.676, 0.654, 10.234], [5.587, 7.845, 12.323], [7.779, 1.667, 14.408], [10.026, 10.475, 7.42], [0.332, 5.382, 15.009], [7.614, 9.796, 6.111], [3.198, 8.731, 6.62], [0.568, 2.601, 8.688], [2.919, 1.44, 12.081], [9.346, 1.275, 5.323], [4.132, 1.719, 11.067], [1.461, 1.271, 8.695], [9.196, 4.045, 5.454], [5.353, 2.525, 11.736], [6.657, 6.181, 9.891], [5.466, 9.423, 12.554], [6.15, 9.936, 8.266], [1.002, 10.329, 8.114], [6.51, 3.629, 11.808], [3.392, 6.002, 7.496], [3.493, 7.612, 7.773], [6.551, 3.835, 13.449], [0.441, 7.893, 5.82], [5.853, 1.203, 6.305], [0.282, 7.858, 7.462], [1.754, 5.787, 7.563], [6.083, 5.442, 6.762], [6.176, 4.88, 10.789], [4.869, 0.43, 10.37], [0.398, 6.431, 8.272], [9.341, 2.633, 6.244], [8.263, 6.326, 10.075], [3.592, 2.712, 9.927], [2.081, 8.043, 5.548], [0.166, 2.857, 7.146], [4.703, 9.292, 6.138], [2.954, 4.133, 9.667], [6.062, 10.117, 6.65], [10.09, 9.16, 5.239], [6.434, 3.228, 16.044], [6.029, 2.026, 8.766], [2.8, 6.559, 11.735], [9.2, 10.286, 6.014], [0.832, 9.491, 9.519], [1.399, 3.822, 9.322], [0.89, 8.842, 11.006], [9.614, 5.577, 7.676], [9.834, 1.337, 11.868], [6.438, 2.563, 14.537], [9.694, 2.374, 9.52], [6.267, 6.156, 8.205], [4.14, 7.092, 12.459], [4.55, 5.86, 6.295], [1.135, 9.789, 12.277], [10.116, 6.56, 5.308], [7.469, 5.895, 5.989], [5.995, 3.833, 6.766], [8.076, 2.392, 7.223], [6.22, 0.567, 9.469], [6.412, 7.311, 13.704], [9.087, 5.544, 6.1], [8.778, 1.803, 10.736], [3.85, 4.76, 8.466], [9.965, 8.066, 11.328], [9.759, 5.536, 12.184], [6.095, 7.447, 10.802], [9.624, 6.527, 10.927], [6.465, 2.39, 7.248], [7.921, 3.049, 11.306], [0.331, 6.276, 9.837], [5.812, 7.847, 15.182], [1.114, 2.406, 18.396], [8.152, 0.715, 19.608], [4.628, 0.474, 21.752], [8.12, 1.736, 23.331], [4.69, 9.432, 18.26], [1.316, 5.956, 19.605], [2.919, 3.299, 18.233], [6.366, 2.887, 23.76], [2.333, 8.944, 16.965], [6.595, 8.605, 18.214], [9.866, 4.322, 22.228], [0.44, 0.097, 17.827], [4.627, 5.724, 21.746], [9.873, 0.446, 23.705], [1.116, 0.479, 21.747], [4.622, 6.984, 23.328], [0.935, 3.338, 13.616], [6.42, 4.509, 20.075], [9.875, 8.137, 23.758], [8.123, 8.452, 21.944], [4.624, 8.451, 21.939], [6.758, 7.379, 16.464], [6.189, 7.027, 19.427], [4.62, 1.736, 23.331], [4.505, 1.892, 17.806], [4.678, 5.71, 19.655], [3.24, 6.991, 19.146], [6.334, 3.155, 18.004], [0.803, 0.853, 14.784], [1.117, 1.737, 23.33], [2.743, 9.781, 19.957], [1.117, 3.203, 21.938], [1.119, 6.987, 23.324], [9.823, 9.868, 20.079], [2.881, 4.574, 20.063], [9.868, 3.398, 18.401], [6.376, 0.446, 23.702], [4.62, 3.198, 21.936], [2.869, 5.694, 23.69], [9.872, 9.574, 22.231], [8.115, 5.73, 21.747], [2.868, 4.317, 22.226], [8.117, 3.202, 21.94], [1.111, 5.727, 21.744], [0.873, 7.763, 19.054], [3.359, 9.935, 14.413], [6.523, 9.762, 20.051], [10.055, 8.808, 18.049], [9.99, 3.189, 16.348], [2.87, 8.134, 23.756], [2.973, 1.798, 19.777], [4.622, 0.614, 19.553], [9.857, 4.903, 20.018], [6.37, 5.694, 23.704], [9.946, 8.032, 16.222], [6.37, 8.136, 23.761], [1.062, 1.226, 12.831], [6.375, 9.569, 22.234], [8.128, 0.479, 21.749], [1.021, 0.825, 19.656], [7.975, 5.851, 19.648], [6.368, 4.321, 22.23], [4.688, 4.489, 18.088], [9.867, 2.888, 23.758], [2.87, 0.445, 23.698], [8.121, 6.984, 23.332], [2.869, 2.886, 23.756], [8.08, 4.697, 17.998], [8.119, 9.936, 17.907], [1.122, 8.454, 21.934], [9.866, 5.695, 23.7], [2.873, 9.57, 22.231], [2.418, 3.166, 16.244], [1.056, 4.867, 18.026], [5.952, 9.467, 15.285], [5.055, 10.321, 14.0], [2.968, 8.639, 18.561], [1.853, 6.176, 12.993], [9.779, 1.988, 19.98], [8.538, 7.412, 18.552], [6.313, 1.777, 19.612], [9.175, 0.966, 15.884], [0.536, 5.04, 13.254], [8.832, 6.114, 16.032], [5.16, 1.542, 14.4], [2.792, 0.699, 16.113], [2.29, 7.91, 14.854], [0.925, 3.685, 15.428], [8.222, 2.096, 17.994], [3.01, 5.214, 10.87], [4.32, 7.298, 15.4], [2.156, 7.796, 10.935]]}, "structure_after_r2SCAN": {"cell_angstrom": [10.5, 10.5, 29.0], "elements": "O O Si O O O O Si Si O O Si O O O Si O O Si Si Si O O Si O O O Si O O Si Si O O O O O Si Si O O O Si Si O O Si O O Si O O O O O O O O O Si O Si Si O O O O Si Si O O Si O Hf O Hf O Hf Hf O O Hf Hf O O O O Hf O O O O O O O Hf O Hf O Hf O Hf O O Hf O O Hf O O O Hf O Hf O O O O O Hf O O O Hf O O O O Hf Hf O Hf Hf Hf O O O Hf O O O O O Hf O O O Al Al O O O O La Al La O La La Al O O O O", "tags": "01110100010100111001001000001100110001001010111011101010000110101111011111221112112122221122211211111212211122222222111112111212122112122221122211111111111111111111", "positions_angstrom": [[2.293, 9.936, 7.214], [7.671, 0.629, 10.21], [5.538, 7.84, 12.209], [7.666, 1.537, 14.087], [10.026, 10.475, 7.42], [0.544, 5.36, 14.738], [7.614, 9.796, 6.111], [3.198, 8.731, 6.62], [0.568, 2.601, 8.688], [2.997, 1.379, 12.049], [9.346, 1.275, 5.323], [4.168, 1.662, 10.998], [1.461, 1.271, 8.695], [9.196, 4.045, 5.454], [5.428, 2.44, 11.608], [6.643, 6.185, 9.844], [5.567, 9.404, 12.54], [6.15, 9.936, 8.266], [1.002, 10.329, 8.114], [6.529, 3.597, 11.707], [3.392, 6.002, 7.496], [3.493, 7.612, 7.773], [6.456, 3.801, 13.334], [0.441, 7.893, 5.82], [5.853, 1.203, 6.305], [0.282, 7.858, 7.462], [1.754, 5.787, 7.563], [6.083, 5.442, 6.762], [6.21, 4.855, 10.709], [4.854, 0.355, 10.309], [0.398, 6.431, 8.272], [9.341, 2.633, 6.244], [8.23, 6.431, 10.044], [3.588, 2.671, 9.894], [2.081, 8.043, 5.548], [0.166, 2.857, 7.146], [4.703, 9.292, 6.138], [2.97, 4.1, 9.647], [6.062, 10.117, 6.65], [10.09, 9.16, 5.239], [6.511, 3.173, 15.803], [6.029, 2.026, 8.766], [2.795, 6.598, 11.551], [9.2, 10.286, 6.014], [0.758, 9.517, 9.502], [1.402, 3.809, 9.35], [0.923, 8.799, 10.93], [9.614, 5.577, 7.676], [9.834, 1.211, 11.782], [6.382, 2.477, 14.341], [9.692, 2.368, 9.5], [6.267, 6.156, 8.205], [4.036, 7.213, 12.375], [4.55, 5.86, 6.295], [1.262, 9.695, 12.215], [10.116, 6.56, 5.308], [7.469, 5.895, 5.989], [5.995, 3.833, 6.766], [8.076, 2.392, 7.223], [6.222, 0.557, 9.45], [6.334, 7.152, 13.505], [9.087, 5.544, 6.1], [8.775, 1.764, 10.692], [3.85, 4.76, 8.466], [10.012, 8.039, 11.33], [9.66, 5.495, 12.116], [5.986, 7.432, 10.694], [9.592, 6.531, 10.89], [6.465, 2.39, 7.248], [7.971, 3.032, 11.289], [0.307, 6.228, 9.832], [5.789, 7.545, 15.015], [1.229, 2.792, 18.299], [8.236, 0.7, 19.188], [4.709, 0.507, 21.334], [8.201, 1.769, 22.913], [4.727, 9.444, 17.822], [1.281, 5.92, 19.158], [3.166, 3.239, 17.911], [6.447, 2.92, 23.342], [2.057, 8.826, 16.941], [6.737, 8.63, 17.6], [9.947, 4.354, 21.81], [0.588, 0.331, 17.477], [4.708, 5.756, 21.328], [9.954, 0.478, 23.287], [1.197, 0.512, 21.329], [4.703, 7.016, 22.91], [0.994, 3.305, 13.338], [6.49, 4.596, 19.683], [9.956, 8.169, 23.34], [8.204, 8.485, 21.527], [4.705, 8.483, 21.521], [6.837, 7.05, 16.177], [6.247, 7.094, 18.924], [4.701, 1.769, 22.913], [4.663, 1.869, 17.476], [4.747, 5.79, 19.234], [3.211, 6.982, 18.758], [6.466, 3.205, 17.739], [0.883, 0.836, 14.558], [1.198, 1.769, 22.912], [2.885, 9.77, 19.633], [1.198, 3.236, 21.52], [1.2, 7.02, 22.907], [9.926, 9.948, 19.65], [2.951, 4.584, 19.61], [9.87, 3.455, 18.032], [6.457, 0.478, 23.284], [4.7, 3.23, 21.518], [2.95, 5.727, 23.272], [9.953, 9.606, 21.813], [8.196, 5.762, 21.33], [2.949, 4.35, 21.808], [8.198, 3.235, 21.522], [1.192, 5.76, 21.327], [0.64, 7.696, 19.027], [3.454, 9.728, 14.43], [6.61, 9.784, 19.569], [10.385, 8.875, 17.679], [10.062, 3.134, 15.993], [2.951, 8.167, 23.338], [3.091, 1.745, 19.373], [4.778, 0.579, 19.164], [9.882, 4.886, 19.682], [6.451, 5.727, 23.286], [10.217, 8.079, 15.84], [6.451, 8.168, 23.343], [1.113, 1.179, 12.634], [6.456, 9.602, 21.816], [8.209, 0.511, 21.331], [1.072, 1.023, 19.316], [8.046, 5.976, 19.243], [6.449, 4.354, 21.812], [4.791, 4.523, 17.712], [9.948, 2.92, 23.34], [2.951, 0.477, 23.28], [8.202, 7.016, 22.914], [2.95, 2.918, 23.338], [8.117, 4.728, 17.672], [8.272, 9.962, 17.427], [1.203, 8.486, 21.516], [9.947, 5.728, 23.282], [2.954, 9.602, 21.813], [2.479, 3.153, 16.001], [0.602, 5.202, 17.459], [6.025, 9.184, 15.313], [5.132, 10.178, 14.032], [3.148, 8.657, 18.275], [1.746, 6.265, 12.727], [9.799, 2.04, 19.615], [8.646, 7.495, 18.064], [6.418, 1.818, 19.306], [9.188, 0.965, 15.521], [0.568, 4.994, 12.992], [9.11, 6.113, 15.834], [5.121, 1.414, 14.356], [2.76, 0.649, 15.93], [2.204, 7.737, 14.724], [1.018, 3.661, 15.151], [8.28, 2.098, 17.623], [3.09, 5.184, 10.844], [4.29, 7.085, 15.322], [2.19, 7.783, 10.652]]}, "run_times": ["melt and quench of 2 cells with the learned potential PET-MAD, 64 runs (164 atoms): 2,289 to 4,539 s each on 4 vCPUs (AMD EPYC, Intel Xeon).", "r²SCAN relaxation, 128 runs (164 atoms): 127 to 995 s each on 16 vCPUs (AMD EPYC, Intel Xeon).", "HSE06 single point, 4 runs (164 atoms): 463 to 758 s each on 16 vCPUs (AMD EPYC)."]}